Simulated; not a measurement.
{"formula": "Sr2Co(BO3)2", "space_group": "C2/m", "property": "surface energy and band edges", "of": {"face": "(1 1 -2)", "termination": "O, with O at 0.11 Å and Sr at 0.24 Å beneath it as cut"}, "method": {"name": "r²SCAN+U (U = 2.3 eV on Co) on a slab, with HSE06 for the band edges that are marked so", "program": "dft", "known_error": "Magnets with a gap are untested, and on ten faces of other crystals ionisation energies were on average 0.8 eV too low in r²SCAN and 0.4 eV off in HSE06, and up to 1.7 and 1.1 too low. No slab in those tests had a U."}, "notes": ["The slab was started in the crystal's magnetic order, and no other was tried at the face.", "The band edges are the crystal's own, and leave out the face's states in the gap.", "The moments are sizes, for each element's outermost atoms, however deep those lie. Each is within a sphere whose radius is about 0.4 of its atom's shortest bond, so a change in that bond at the face changes the value by that alone.", "The cut breaks 16.6 Sr–O (2.64 to 2.72 Å) and 4.1 Co–O (2.09 Å) bonds per nm², for the two new faces together.", "The slab is bare and stoichiometric. A learned potential (PET-OMat) chose its cut and starting positions, from which r²SCAN+U relaxed it, with its middle held. A reconstruction may have been missed.", "The remaining notes are on the crystal's structure and ground state.", "In our tests on oxides, the gap in r²SCAN with a U missed measured ones by 0.5 eV on average, and was about as often too wide as too narrow.", "r²SCAN+U can choose the wrong magnetic order, or give one to a crystal that really has none."], "caution": "Some of these results are doubtful; see the notes after them.", "values": {"surface_energy_J_per_m2": 0.67, "ionisation_energy_eV": 5.13, "electron_affinity_eV": 1.59, "ionisation_energy_hse06_eV": 5.64, "electron_affinity_hse06_eV": 0.97, "gap_at_face_eV": 3.41, "filled_surface_states_above_valence_top_eV": 0.13, "tensile_surface_stress_averaged_over_directions_N_per_m": 0.8, "outer_atoms_move_out_from_slab_middle_A": {"O": -0.42}, "moment_within_spheres_of_topmost_atoms_μB": {"Co": 2.54}, "their_moment_within_spheres_in_the_crystal_μB": {"Co": 2.63}}, "structure": {"cell": {"a": 9.06, "b": 5.142, "c": 6.119, "beta": 118.11}, "sites": [["Sr", "4i", 0.2077, 0, 0.6862], ["Co", "2a", 0, 0, 0], ["B", "4i", 0.4407, 0, 0.2377], ["O", "4i", 0.2721, 0, 0.1599], ["O", "8j", 0.0285, 0.269, 0.2752]], "relaxed_in": "r²SCAN+U (U = 2.3 eV on Co)", "starting_structure": "a calculated one from the Open Quantum Materials Database", "slab": {"atoms": 132, "thickness_A": 15.6, "surface_cell": {"a": 9.55, "b": 10.42, "gamma": 104.4}}}, "ground_state": {"method": "r²SCAN+U", "program": "dft", "energy_above_hull_meV_per_atom": 0, "magnetic_order": "antiferromagnetic"}, "notes_on_the_results": {"notes": ["In HSE06 the crystal and the slab may have their open shells in different states, so its band edges are less sure.", "The surface stress isn't converged with thickness: a thinner slab gives 0.5 N/m.", "In the slab's middle, the orbitals that have a U started from the crystal's own filling. Near its faces they went on from a thinner slab's, which had started from that too. The free atoms were slightly shaken. Some or all of the outer Co ions ended in another filling than the crystal's. The outer ions' other fillings weren't searched, and one may lie lower."]}, "run_times": {"this_property": ["The learned potential PET-OMat, first guess at the structure, which DFT may not use (22 atoms): 12 s on 4 vCPUs (AMD EPYC).", "The learned potential PET-OMat, screening and relaxations of candidate slabs, 4 runs: from 96 s (at most 96 atoms, 1 face) to 9.1 min (at most 96 atoms, 10 faces) on 16 vCPUs (AMD EPYC), summing to 19 min.", "r²SCAN+U relaxation in a fixed cell, 11 runs (spin-polarised): from 48 s (22 atoms, 72 k-points, 5 steps) to 15 min (110 atoms, 6 k-points, cell with vacuum, 8 steps) on 16 vCPUs (AMD EPYC), summing to 42 min.", "r²SCAN+U single point, 15 runs (spin-polarised): from 10 s (22 atoms, 60 k-points) to 3.5 min (110 atoms, 12 k-points, cell with vacuum) on 16 vCPUs (AMD EPYC), summing to 19 min.", "r²SCAN+U single point with band energies, 5 runs (spin-polarised): from 9 s (22 atoms, 36 k-points, bands at 1 k-point) to 6.6 min (110 atoms, 12 k-points, bands at 17 k-points, cell with vacuum) on 16 vCPUs (AMD EPYC), summing to 23 min.", "r²SCAN+U single point with band energies (22 atoms, 24 k-points, bands at 1 k-point, spin-polarised): 16 s on 4 vCPUs (AMD EPYC).", "HSE06 single point with band energies (22 atoms, 24 k-points, bands at 2 k-points, spin-polarised): 64 s on 16 vCPUs (AMD EPYC).", "HSE06 single point, 2 runs (spin-polarised, cell with vacuum): 44 min (44 atoms, 6 k-points) and 4.2 h (66 atoms, 4 k-points) on 16 vCPUs (AMD EPYC).", "HSE06 single point (88 atoms, 4 k-points, spin-polarised, cell with vacuum): 3.1 h on 32 vCPUs (AMD EPYC).", "HSE06 single point, unfinished (66 atoms, 4 k-points, spin-polarised, cell with vacuum): 5.0 h on 16 vCPUs (AMD EPYC).", "Together these used 286 vCPU-hours.", "These runs were for 4 cuts of its faces together."]}}